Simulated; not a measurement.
{"material": "amorphous Ge₄₁S₃₀Te₂₄Se₅", "family": "selector and phase-change alloys", "design": {"base": "Ge", "second": "Se", "second_percent": 5, "third": "S", "third_percent": 30, "fourth": "Te", "fourth_percent": 24}, "nominal_atomic_percent": {"Ge": 41.0, "S": 30.0, "Se": 5.0, "Te": 24.0}, "method": "One cell of this glass, which learned potentials quenched from the melt and DFT then relaxed. One cell's values scatter about the glass's. The melts were cooled under a load, which was chosen to bring six trial glasses near their measured densities. So fast a quench leaves more disorder than a real glass has, and the composition may really crystallise or unmix. VASP then calculated the cells in r²SCAN+rVV10 at one k-point, without spin. A cell counts as relaxed if no force is over 0.15 eV/Å. A learned potential proposes how the ions follow a strain or a field, and directions in which it slides are pinned. That can leave one cell's modulus a fifth too high. The moduli are Voigt's averages, an upper bound. Neighbours are counted within 0.4 Å of the sum of their covalent radii but not across four-membered rings, and their means are over the atoms. The mean bond length averages each kind of bond's median. The formation energy is from the elements' crystals and molecules, whose runs had their own cutoff and k-meshes, with no correction. The electrons' responses are plain r²SCAN's. The spectrum is of independent electrons on a finer mesh, with the empty bands raised by HSE06's shift. Tauc's line is fitted where α is 100,000 to 400,000 per cm. The index is at 1550 nm, from that spectrum alone. The index leaves out the defects' absorption, below the Tauc gap or under 0.25 eV in r²SCAN. A nearly gapless cell's index can be a fifth from the others'.", "check_against_measurements": {"summary": "Against measurements on chalcogenide films and glasses, this method's mean error, and its root-mean-square error in a change, were: density 3% low and 4% (32 cases, and 1 with no value); Young's modulus 14% low and 20% (32 cases); index 7% high and 11% (18 cases); dielectric constant κ 4% high and 24% (8 cases, and 2 with no value); Tauc gap 22% low and 29% (27 cases). Over amorphous materials of all sorts, they were 1% high and 2% for 50 bond lengths, and 1% high and 13% for 53 coordination numbers. Between like materials the Tauc gap did no better than predicting no change. There were too few cases to judge dielectric constant κ. No formation energy or thermal conductivity was compared.", "properties": {"density": {"bar": "met", "least_change_taken_as_resolved": "10%"}, "Young's modulus": {"bar": "missed, with an error in a change of 20%, against a bar of 13% and 44% for predicting no change", "least_change_taken_as_resolved": "22%"}, "refractive index": {"bar": "missed, with an error in a change of 11%, against a bar of 3.5% and 22% for predicting no change", "least_change_taken_as_resolved": "13%"}, "mean bond length": {"bar": "missed, with an error in a change of 2.7% among films, against a bar of 2% and 22% for predicting no change", "least_change_taken_as_resolved": "4%"}, "mean coordination number": {"bar": "missed, with an error in a change of 13% (15% among films), against a bar of 10% and 69% for predicting no change", "least_change_taken_as_resolved": "17%"}}, "failed": {"Tauc gap, between like materials": "an error in a change of 29%, against a bar of 9% and 24% for predicting no change"}}, "atoms_in_the_cell": {"Ge": 41, "S": 30, "Se": 5, "Te": 24}, "density_g_per_cm3": 4.342, "youngs_modulus_gpa": 28.119, "mean_coordination": 2.82, "mean_bond_length_angstrom": 2.444, "formation_energy_ev_per_atom": -0.114, "bulk_modulus_gpa": 20.902, "shear_modulus_gpa": 11.02, "failures": [], "structure_from_the_learned_potential": {"cubic_cell_side_angstrom": 14.049, "positions_angstrom": {"Ge": [[13.646, 2.103, 0.61], [6.838, 1.985, 1.023], [2.996, 1.158, 9.104], [3.806, 10.747, 1.749], [0.533, 0.1, 1.785], [2.433, 9.702, 3.601], [12.216, 3.321, 2.279], [5.844, 1.591, 11.04], [0.092, 5.12, 12.426], [7.912, 7.599, 1.386], [9.367, 13.94, 1.932], [2.47, 9.222, 8.474], [12.331, 9.102, 4.808], [1.263, 1.613, 5.895], [10.412, 13.505, 7.367], [4.753, 5.216, 5.542], [13.376, 5.94, 5.268], [8.402, 2.951, 9.078], [8.506, 11.281, 9.426], [4.912, 12.161, 9.594], [4.304, 4.13, 2.748], [12.841, 9.441, 10.117], [11.806, 4.536, 13.068], [5.03, 7.273, 13.578], [5.425, 4.113, 7.766], [10.998, 1.756, 6.368], [13.772, 13.728, 8.028], [1.476, 12.104, 10.636], [3.989, 0.291, 2.082], [5.132, 8.834, 6.666], [13.639, 6.247, 9.048], [7.996, 8.542, 4.374], [3.431, 0.42, 13.488], [8.467, 9.269, 12.465], [1.695, 7.115, 12.639], [9.998, 2.226, 2.367], [1.401, 9.514, 13.483], [10.788, 11.106, 6.786], [3.805, 12.196, 5.356], [10.637, 6.981, 10.832], [0.196, 8.72, 3.207]], "S": [[7.61, 13.976, 0.553], [2.046, 1.071, 3.12], [12.884, 10.277, 6.628], [0.722, 1.662, 8.34], [4.725, 12.394, 3.236], [9.76, 9.813, 8.274], [13.78, 13.848, 5.825], [10.122, 5.011, 11.699], [3.096, 3.966, 4.791], [1.131, 12.068, 8.435], [6.498, 10.418, 9.668], [8.589, 7.917, 10.668], [0.635, 5.948, 7.095], [4.462, 8.022, 8.647], [0.806, 7.962, 9.962], [0.599, 6.511, 3.538], [11.498, 7.094, 5.371], [3.217, 10.629, 10.538], [8.535, 3.435, 1.185], [8.956, 6.859, 3.219], [12.117, 8.126, 11.953], [9.586, 8.411, 0.151], [8.38, 13.187, 8.314], [5.396, 11.081, 6.507], [6.752, 6.043, 0.285], [6.118, 5.186, 3.838], [14.029, 4.422, 10.257], [11.496, 6.812, 8.739], [11.885, 13.429, 9.15], [1.836, 11.249, 5.135]], "Se": [[10.581, 3.299, 8.184], [1.313, 3.441, 13.68], [13.854, 10.942, 11.887], [7.286, 7.802, 6.513], [5.617, 1.845, 3.141]], "Te": [[12.623, 13.043, 3.173], [3.131, 3.863, 8.894], [11.627, 1.922, 13.07], [6.586, 9.575, 2.416], [10.033, 10.379, 4.287], [13.241, 9.041, 0.881], [8.845, 2.23, 4.774], [8.502, 1.612, 11.27], [5.427, 13.183, 12.163], [6.646, 1.794, 7.5], [1.413, 0.481, 11.513], [3.29, 7.749, 5.221], [8.511, 13.491, 4.41], [2.965, 7.193, 1.12], [11.133, 12.353, 0.922], [3.818, 0.543, 6.225], [5.954, 9.692, 13.142], [12.891, 3.443, 4.798], [1.812, 12.235, 0.531], [11.525, 5.616, 1.366], [5.159, 2.914, 13.353], [3.901, 6.161, 11.528], [9.5, 11.567, 11.84], [7.1, 5.217, 9.407]]}}, "structure_relaxed_by_dft": {"cubic_cell_side_angstrom": 14.142, "positions_angstrom": {"Ge": [[13.737, 2.108, 0.644], [6.911, 2.054, 1.058], [2.97, 1.096, 9.09], [3.791, 10.825, 1.808], [0.555, 0.136, 1.814], [2.447, 9.775, 3.689], [12.341, 3.347, 2.32], [5.898, 1.63, 11.115], [0.112, 5.151, 12.549], [7.997, 7.62, 1.384], [9.449, 14.075, 1.866], [2.498, 9.333, 8.575], [12.426, 9.224, 4.842], [1.184, 1.678, 5.954], [10.418, 13.575, 7.502], [4.707, 5.245, 5.433], [13.457, 6.014, 5.318], [8.434, 2.996, 9.1], [8.519, 11.305, 9.533], [4.935, 12.225, 9.674], [4.234, 4.143, 2.597], [12.956, 9.506, 10.196], [11.924, 4.577, 13.168], [5.068, 7.196, 13.676], [5.434, 4.139, 7.705], [11.12, 1.671, 6.486], [13.862, 13.785, 8.079], [1.487, 12.184, 10.714], [4.055, 0.316, 2.092], [5.157, 8.903, 6.74], [13.773, 6.316, 9.134], [7.971, 8.626, 4.36], [3.437, 0.427, 13.527], [8.53, 9.253, 12.54], [1.716, 7.137, 12.86], [10.125, 2.227, 2.397], [1.461, 9.626, 13.545], [10.784, 11.198, 6.849], [3.864, 12.28, 5.415], [10.757, 7.041, 10.94], [0.204, 8.817, 3.248]], "S": [[7.685, 0.006, 0.492], [2.099, 1.109, 3.126], [12.917, 10.431, 6.662], [0.675, 1.647, 8.418], [4.77, 12.442, 3.305], [9.784, 9.871, 8.339], [13.908, 13.884, 5.877], [10.209, 5.088, 11.831], [3.033, 4.032, 4.655], [1.189, 12.158, 8.499], [6.514, 10.433, 9.771], [8.685, 7.932, 10.723], [0.602, 5.881, 7.163], [4.497, 8.09, 8.73], [0.847, 8.035, 10.044], [0.637, 6.619, 3.621], [11.612, 7.214, 5.438], [3.232, 10.694, 10.656], [8.615, 3.497, 1.33], [9.03, 6.959, 3.255], [12.242, 8.188, 12.061], [9.676, 8.424, 0.133], [8.408, 13.258, 8.487], [5.486, 11.132, 6.532], [6.862, 6.037, 0.263], [5.951, 5.42, 3.635], [0.026, 4.494, 10.345], [11.62, 6.891, 8.838], [11.987, 13.42, 9.213], [1.887, 11.306, 5.243]], "Se": [[10.63, 3.271, 8.24], [1.333, 3.417, 13.778], [13.97, 11.004, 11.991], [7.276, 7.806, 6.489], [5.685, 1.905, 3.168]], "Te": [[12.735, 13.074, 3.145], [3.117, 3.822, 8.751], [11.716, 1.961, 13.179], [6.657, 9.666, 2.277], [10.099, 10.464, 4.33], [13.409, 9.109, 0.89], [8.959, 2.123, 4.845], [8.56, 1.718, 11.337], [5.463, 13.258, 12.219], [6.658, 1.813, 7.548], [1.36, 0.467, 11.582], [3.229, 7.817, 5.409], [8.519, 13.572, 4.323], [3.041, 7.162, 1.176], [11.231, 12.453, 0.897], [3.78, 0.55, 6.246], [5.977, 9.648, 13.215], [12.843, 3.548, 4.877], [1.875, 12.386, 0.558], [11.673, 5.649, 1.391], [5.28, 2.987, 13.404], [3.883, 6.1, 11.643], [9.56, 11.551, 11.946], [7.092, 5.29, 9.317]]}}, "run_times": ["melt and quench on a learned NEP in LAMMPS, and an anneal on PET-MAD-S 1.6, 6 runs (100 atoms): 1,026 to 1,869 s each on 4 vCPUs (AMD EPYC).", "r²SCAN+rVV10 relaxation in VASP, 6 runs (100 atoms): 342 to 1,278 s each on 16 vCPUs (AMD EPYC, Intel Xeon).", "r²SCAN response to a field in VASP, 4 runs (100 atoms): 1,007 to 3,264 s each on 16 vCPUs (AMD EPYC, Intel Xeon).", "r²SCAN+rVV10 force constants in VASP, 4 runs (100 atoms): 396 to 720 s each on 16 vCPUs (AMD EPYC, Intel Xeon).", "r²SCAN+rVV10 elastic constants in VASP, 6 runs (100 atoms): 601 to 1,367 s each on 16 vCPUs (AMD EPYC, Intel Xeon).", "HSE06 levels in VASP, 4 runs (100 atoms): 120 to 272 s each on 16 vCPUs (AMD EPYC, Intel Xeon).", "r²SCAN optical spectrum in VASP, 4 runs (100 atoms): 350 to 731 s each on 16 vCPUs (AMD EPYC, Intel Xeon)."]}